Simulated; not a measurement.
{"formula": "Sr4AlBi4", "space_group": "P4_2/nmc", "property": "Bader charges", "method": {"name": "r²SCAN+rVV10, with Bader's analysis of the density", "program": "our DFT code", "known_error": "In our tests on over 100 crystals, our DFT code's and VASP's mean charges of an element differed by 0.01 e in the median, and by about 0.3 e at most, in perchlorates, where our DFT code's match a calculation with all the electrons."}, "notes": ["A Bader charge is not an oxidation state: in a salt it's usually smaller, and in an alloy it also counts how the atoms share the space.", "Our own script averages the atoms' charges, and gives any maximum of the density on a bond between two like atoms of a non-metal or metalloid to those atoms.", "Electrons between the atoms, as in an electride, count as an atom's unless the density has a maximum there.", "The values leave out spin–orbit coupling."], "structure": {"origin_choice": 2, "cell": {"a": 9.682, "c": 6.997}, "sites": [["Sr", "8g", 0.25, 0.0138, 0.5509], ["Al", "2a", 0.75, 0.25, 0.75], ["Bi", "8g", 0.25, 0.5105, 0.0361]], "relaxed_in": "r²SCAN+rVV10", "starting_structure": "a calculated one from the Alexandria database"}, "values": {"mean_charges_e": {"Sr": 1.39, "Al": 1.27, "Bi": -1.71}, "mean_basin_volumes_Å3": {"Sr": 22.1, "Al": 12.4, "Bi": 56.8}}, "ground_state": {"method": "r²SCAN+rVV10", "program": "our DFT code", "energy_above_hull_meV_per_atom": 38, "magnetic_order": "none"}, "notes_on_the_results": {"notes": ["The remaining notes are on the crystal's structure and ground state.", "Spin–orbit coupling takes the ground state's density of states at the Fermi level from 0.49 to 0.37 per eV per atom."]}, "run_times": {"this_property": ["Our DFT code, r²SCAN+rVV10 single point with Bader charges (18 atoms, 175 k-points): 27 s on 16 vCPUs (Intel Xeon)."]}}